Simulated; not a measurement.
{"formula": "Sr4BiSbO", "space_group": "I4mm", "property": "relaxed structure and formation energy", "method": {"name": "r²SCAN+rVV10", "program": "our DFT code", "known_error": "On compounds with a large volume per atom in our tests, it missed measured formation enthalpies by 0.06 eV per atom and volumes by 1.7% on average. Its competing phases and elements may have used one too. Put on one zero, their energies agreed within 0.13 meV per atom in nine of ten, but about one magnetic run in fifty ended in another state."}, "notes": ["A learned potential took the relaxation's first steps, and DFT finished it. No distortion of lower symmetry was looked for, except any that an order of spins or orbitals brings, so the crystal may be unstable against one.", "The values with spin–orbit coupling rest on a further run, with no atom moved. All the others leave it out. In our tests on six compounds, our DFT code and VASP differed by 0.01 eV per atom on average in the coupling's effect on the formation energy.", "The hull is built from a list of measured and predicted phases of these elements, in the same method. Most of those were relaxed by a learned potential and then loosely by DFT, which in a few left the potential's cell as it was.", "Without spin–orbit coupling, which lowers free atoms of Tl, Pb, Bi and Po, the cohesive energy is too high.", "A label such as Sr1 counts that element's sites, in the structure's order.", "Our list of phases has no other structure of this formula, so none was compared.", "Without spin–orbit coupling, the gap in r²SCAN+rVV10 of a compound of Pb, Bi or Po can be far wider than the real one, as it is in PbTe and Bi₂Te₃.", "With spin–orbit coupling a gap in r²SCAN+rVV10 is usually too narrow, so it needn't be nearer the real one than the gap without."], "values": {"formation_energy_eV_per_atom": -1.794, "energy_above_hull_meV_per_atom": 0, "cohesive_energy_eV_per_atom": 4.07, "band_gap_eV": 1.3, "gap_is_direct": false, "least_direct_gap_eV": 1.41, "density_g_per_cm3": 5.36, "volume_Å3_per_atom": 30.85, "magnetic_order": "none", "formation_energy_with_spin_orbit_eV_per_atom": -1.783, "band_gap_with_spin_orbit_eV": 0.93, "least_direct_gap_with_spin_orbit_eV": 1.03, "dimensions_of_bonding": 3, "is_polar": true, "nearest_neighbours_Å": {"Sr–O": 2.49, "Sr–Sb": 3.28, "Sr–Bi": 3.46}, "neighbours": {"Sr1": "1 O at 2.61 Å, 1 Bi at 3.46 Å and 4 Sb at 3.54 Å", "Sr2": "1 Sb at 3.28 Å, 1 O at 3.32 Å and 4 Bi at 3.57 Å", "Sr3": "2 O at 2.49 Å (170° apart), 2 Sb at 3.43 Å, 2 Bi at 3.50 Å and 4 Sr at 3.51 Å", "Bi": "9 Sr (1 at 3.46, 4 at 3.50 and 4 at 3.57 Å)", "Sb": "9 Sr (1 at 3.28, 4 at 3.43 and 4 at 3.54 Å)", "O": "6 Sr (4 at 2.49, 1 at 2.61 and 1 at 3.32 Å) [OSr₆ octahedron, uneven bonds, angles 85 to 95°]"}, "lowest_mixture_of_other_formulas": [{"formula": "Sr4Bi2O", "space_group": "I4mm", "share_of_atoms": 0.5, "formation_energy_eV_per_atom": -1.739, "structure_is_from": "the Materials Project"}, {"formula": "Sr4Sb2O", "space_group": "I4/mmm", "share_of_atoms": 0.5, "formation_energy_eV_per_atom": -1.845, "structure_is_from": "the Materials Project"}], "energy_above_that_mixture_meV_per_atom": -2}, "structure": {"cell": {"a": 4.967, "c": 17.503}, "sites": [["Sr", "2a", 0, 0, 0], ["Sr", "2a", 0, 0, 0.3391], ["Sr", "4b", 0, 0.5, 0.1612], ["Bi", "2a", 0, 0, 0.8021], ["Sb", "2a", 0, 0, 0.5263], ["O", "2a", 0, 0, 0.1493]], "relaxed_in": "r²SCAN+rVV10", "before_relaxation": {"source": "a calculated one, made by putting other elements into a structure from the Materials Project or the Crystallography Open Database and relaxing it with the learned potential PET-OMat", "space_group": "I4mm", "cell": {"a": 5.019, "c": 17.728}, "sites": [["Sr", "2a", 0, 0, 0], ["Sr", "2a", 0, 0, 0.341], ["Sr", "4b", 0, 0.5, 0.1603], ["Bi", "2a", 0, 0, 0.8017], ["Sb", "2a", 0, 0, 0.5264], ["O", "2a", 0, 0, 0.1458]]}}, "notes_on_the_results": {"notes": ["The formation energy is relative to fcc Sr (ferromagnetic in r²SCAN+rVV10, unlike the real metal; the moments lower it by about 8 meV per atom), rhombohedral Bi, rhombohedral Sb and O₂ molecules.", "The relaxed crystal is itself among the listed phases, one from OQMD.", "No moments survive from a start with parallel spins.", "The band gap is indirect, from Γ to the zone-boundary point k = (0, 0, 1). The least direct gap lies at the zone-boundary point k = (0, 0, 1). Here k is in the reciprocal axes of the conventional cell."]}, "run_times": {"relaxation_and_ground_state": ["The learned potential PET-MAD, first guess at the structure, which DFT may not use (7 atoms): 17 s on 4 vCPUs (AMD EPYC).", "Our DFT code, r²SCAN+rVV10 single point, 3 runs (7 atoms): from 7 s (32 k-points) to 13 s (75 k-points, spin-polarised) on 4 vCPUs (AMD EPYC), summing to 32 s.", "Our DFT code, r²SCAN+rVV10 relaxation (7 atoms, 75 k-points, 5 steps): 15 s on 4 vCPUs (AMD EPYC).", "Our DFT code, r²SCAN+rVV10 single point with band energies, 4 runs (7 atoms, 75 k-points): from 6 s (bands at 4 k-points) to 17 s (bands at 50 k-points) on 4 vCPUs (AMD EPYC), summing to 42 s.", "Our DFT code, r²SCAN+rVV10+SOC single point with band energies (7 atoms, 32 k-points, bands at 8 k-points): 18 s on 4 vCPUs (AMD EPYC).", "Our DFT code, r²SCAN+rVV10+SOC single point with band energies (7 atoms, 32 k-points, with a search for the band edges over many further k-points): 13 s on 16 vCPUs (AMD EPYC).", "Together these used 12 vCPU-minutes."]}}